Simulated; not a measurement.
{"formula": "TiNiPtGa", "space_group": "F-43m", "property": "optical response and colour of a metal", "method": {"name": "r²SCAN", "program": "dft", "known_error": "In our tests on 21 metals, its reflectance near 633 nm missed the measured one by 4 percentage points in the median, but by 19 to 28 in copper, TiN and AuAl₂, and in an earlier test by 38 in VN."}, "notes": ["The spectrum is that of independent particles, without local fields or spin–orbit coupling. The free electrons' damping isn't calculated, but taken as 0.1 eV. The transitions between bands are smeared by 0.1 eV, and their lifetimes, which would smooth peaks and dips, are left out.", "A reflectance is a flat surface's at normal incidence, and the colour is that of its mirror reflection in daylight. They and ε are means over polarisations. The film is free-standing and has that mean ε, and the sunlight is AM1.5G. The sphere is far smaller than the wavelength, and a value for a range is a mean over photon energy. The dip is the lowest clear local minimum from 390 to 750 nm, and its place is only rough.", "The lowest plasmon is taken as the first energy at which ε₁ rises through zero with an ε₂ under 2, or under 5 if that zero is sharp. The strongest peak of energy loss can lie far higher. Over 8 eV ε₁ often grazes zero, so the plasmon can be many eV wide, and another zero could have counted. Its energy hasn't been tested against measurement."], "structure": {"cell": {"a": 6.062}, "sites": [["Ti", "4a", 0, 0, 0], ["Ni", "4c", 0.25, 0.25, 0.25], ["Pt", "4d", 0.75, 0.75, 0.75], ["Ga", "4b", 0.5, 0.5, 0.5]], "relaxed_in": "r²SCAN", "starting_structure": "a calculated one from the Open Quantum Materials Database"}, "values": {"unscreened_plasma_energy_of_free_electrons_eV": 3.88, "lowest_plasmon_eV": 15.08, "interband_onset_eV": null, "reflectance_percent": {"450 nm": 47, "550 nm": 48, "633 nm": 45, "650 nm": 44}, "permittivity_at_633_nm": {"ε1": 13, "ε2": 16}, "dip_in_reflectance": {"wavelength_nm": 660, "reflectance_percent": 43}, "interband_ε2": {"0.5 eV": 35, "0.75 eV": 51, "1 eV": 24, "1.25 eV": 13, "1.5 eV": 17, "2 eV": 19, "3 eV": 20, "5 eV": 9.9}, "colour_CIELAB": {"L*": 75, "a*": 1, "b*": 1, "C*": 1}, "sunlight_absorbed_by_an_opaque_piece_percent": 48, "daylight_through_a_10_nm_film_percent": 23, "absorption_of_a_small_sphere_in_water_um2_per_um3": {"400 to 700 nm": 10, "700 to 1350 nm": 6.6}, "mean_interband_ε2_from_800_to_2500_nm": 28}, "ground_state": {"method": "r²SCAN", "program": "dft", "energy_above_hull_meV_per_atom": 51, "magnetic_order": "none"}, "notes_on_the_results": {"notes": ["The mean ε₁ first rises through zero at 1.24 eV, but with an ε₂ of 14 that is too damped to count as a plasmon. The lowest zero that is sharp, or has little loss, is the plasmon at 15.08 eV.", "Up to 8 eV, the mean ε₂ of the transitions between bands has local peaks of 53 at 0.7 eV, 21 at 3.2 eV, 12 at 5.7 eV and 8.9 at 6.6 eV. It is already over 1 at 0.3 eV, the lowest energy that is looked at, so no onset is given. A clear window, in which it stays under 1 just above the plasmon, is looked for only where the plasmon lies under 5 eV.", "Between 0.5 and 5 eV, a small sphere of it in water absorbs with its most prominent peak at 4.64 eV, where its cross-section for each volume is 53 μm² per μm³ and ε is −0.75 + 8.4i. The sphere's plasmon needs ε₁ near −3.5 and a small ε₂."]}, "run_times": {"this_property": ["r²SCAN single point with independent-particle optics (4 atoms, 10×10×10 k-mesh, 65 bands, k·p interpolation between the k-points): 30 s on 4 vCPUs (Intel Xeon)."]}}